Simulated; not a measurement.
{"title": "On bare monoclinic HfO₂(-111), TiF₄ converts the oxide: one Hf atom leaves with F ligands, and the rest of the reagent stays", "sort": "conversion", "process": "A model of a step in thermal atomic layer etching. Materials and reagents are varied systematically, so this pair needn't be a known or workable etch.", "surface": "bare monoclinic HfO₂(-111). The reacting atom is one of the top Hf atoms, chosen for its low coordination. It starts with 6 O as neighbours.", "notation": "Each energy is that of its equation's right side less the left, so it's negative where energy is released. What isn't in square brackets is a gas.", "series": [{"series": "On oxides, TiF₄ converts the oxide: a metal atom leaves with F ligands, and the rest of the reagent stays", "what_changes": "the surface", "here": "bare monoclinic HfO₂(-111)"}, {"series": "On bare monoclinic HfO₂(-111), a reagent converts the oxide: one Hf atom leaves with F ligands, and the rest of the reagent stays", "what_changes": "the reagent", "here": "TiF₄"}], "method": {"slab": "The slab was cut from the bulk crystal, with 3 trilayers, of which the lowest is held. Its back is bare and relaxed. For this record DFT relaxed all but the 36 held atoms of the slab's 108 (Hf₃₆O₇₂), in a periodic cell of 11.87 by 12.09 Å at 114° (1.31 nm²) that is 27.5 Å high.", "dft": "Plane-wave PAW DFT in our DFT code, with a cutoff of 570 eV (around which the plane waves fade out), the Γ point alone, Gaussian smearing of 0.02 eV and a dipole correction. Each gas is one molecule in a box, at the same cutoff. Structures were converged on r²SCAN+rVV10's own forces, to 0.03 eV/Å unless a doubt says otherwise, by our optimiser, in which a learned potential only chooses the next point. Each energy is then a single point with a search for lower electronic states, magnetic ones included. The values in HSE06-D3(BJ), rev-vdW-DF2, RPBE and ωB97M-V are such single points on r²SCAN+rVV10's structures, and not those methods' own minima or saddles. RPBE has no dispersion term, so can put a state that dispersion binds, as it does a large adsorbed molecule, far too high.", "search": "Each changed surface was searched with the potential PET-MAD-S 1.6, learned from r²SCAN without spin, with D3(BJ) added, in 432 relaxations from random starts, short hot dynamics, ligands placed anew and hops of anions. Only forms in which every ligand is whole and bonded to some metal atom or the new centre, and no other metal atom has moved by over 1.6 Å, were counted. Those counts include a deeper search, from new starts and with more moves of anions, for the surface with 1 Ti in place of its Hf atom. Molecules' shapes and spins were searched with the learned potential OrbMol-v2. DFT relaxed the lowest one or few of each, and its own lowest is given. A lower form may exist."}, "known_errors": ["This sort of step hasn't been checked against measurements on surfaces.", "A search with twice the effort and another seed led DFT to a form of one of the changed surfaces over 0.1 eV lower in 11 of 46 repeated cases (by up to 1.33 eV). Those repeats were made without any deeper search. On halides, slabs with 1.5 to 2.1 times the atoms changed 12 cases' energies by 0.076 eV on average (2.1% of their mean size), and by at most 0.22. VASP, on the same structures and where it found the same total moments, changed 26 cases' energies by 0.035 eV on average (1.3% of their mean size), and by at most 0.18. A finer k-mesh changed 24 cases' energies by 0.007 eV on average (0.2% of their mean size), and by at most 0.08.", "With two or more ligands on the atom, one search alone can miss a far lower form. ", "Molecules and crystals passed our check of the changes between like cases, against measured or tabulated enthalpies, which include the vibrations that these energies lack. r²SCAN+rVV10's mean errors, with their shares of the enthalpies' mean size, were 0.17 eV (5%) for 19 sublimations of halides, 0.10 eV (9%) for 13 gaseous dimers and adducts, 0.31 eV (33%) for 9 gas reactions that each exchange two to four F for Cl (half of it from InF₃ alone) and 0.33 eV (35%) for 4 reactions that form gaseous acetylacetonates. In the first two groups its values mostly lie above the enthalpies. On r²SCAN+rVV10's structures the four shares were 4, 8, 50 and 52% in HSE06-D3(BJ); 11, 10, 39 and 46% in rev-vdW-DF2; 43, 42, 41 and 53% in RPBE; 4, 5, 35 and 24% in ωB97M-V.", "Energies are electronic ones, extrapolated to no smearing, with no zero-point, thermal or entropy terms and no spin–orbit coupling. They hold for this slab and coverage, and the slab's size wasn't varied for this case.", "These are differences between minima. No barrier was calculated, nor any decomposition of the ligands, and each gas is the one written molecule, though some would condense or form larger ones.", "A conversion counts from the free reagent and the bare surface, so it includes the binding of all that stays. The merely adsorbed reagent may lie far lower, so a negative value doesn't show that the oxide is etched."], "values": [{"quantity": "energy of the conversion", "definition": "[the starting surface] + TiF₄ → [the surface with 1 Ti in place of its Hf atom] + HfF₄", "eV": {"r²SCAN+rVV10": 0.87, "HSE06-D3(BJ)": 0.82, "rev-vdW-DF2": 0.73, "RPBE": 0.53, "ωB97M-V": 0.96}, "agreement": "The 4 methods with dispersion agree on the sign, and span 0.23 eV, or 26% of r²SCAN+rVV10's value. RPBE, without dispersion, has the same sign as r²SCAN+rVV10."}], "states": {"about": "All of these are r²SCAN+rVV10's, unless a key names another method. An atom's number is its place in the cell, and a bonded neighbour is any atom within about 1.3 times the sum of the covalent radii. A slab's gap and edges are those of the whole thin slab at its k-points, surface states and underside included, so they aren't the material's own. Where a molecule has no bound empty level, its LUMO is a state of its box. The dipole is the whole cell's, and is positive where its positive end is on top. Numbers differ from state to state. Positions are those of the reacting atom, its ligands and their bonded neighbours, or of the atoms around a vacancy, with the vacuum along +z.", "each": [{"state": "the starting surface", "formula": "Hf₃₆O₇₂", "bonded_neighbours_Å": {"Hf99": "O106 1.97, O75 1.99, O96 2.11, O78 2.24, O102 2.26, O105 2.26"}, "bonds_that_tie_it_to_the_surface_Å": {"Hf99": [1.97, 1.99, 2.11, 2.24, 2.26, 2.26]}, "bader_charges_e": {"Hf99": 2.69}, "gap_eV": {"r²SCAN+rVV10": 4.56, "HSE06-D3(BJ)": 5.67}, "band_edges_from_the_vacuum_eV": {"r²SCAN+rVV10": {"highest_filled": -6.86, "lowest_empty": -2.3}, "HSE06-D3(BJ)": {"highest_filled": -7.54, "lowest_empty": -1.87}}, "dipole_e_Å": 0.0, "positions_Å": "O75 -0.26 2.71 12.28; O78 -3.05 3.57 12.62; O96 0.09 5.15 13.83; Hf99 -1.19 3.47 13.87; O102 -2.40 1.60 14.22; O105 -2.34 5.36 14.33; O106 0.33 2.60 14.77"}, {"state": "TiF₄", "formula": "TiF₄", "bonded_neighbours_Å": {"Ti1": "F4 1.75, F5 1.75, F3 1.75, F2 1.75"}, "bader_charges_e": {"Ti1": 2.42, "F5": -0.61}}, {"state": "the surface with 1 Ti in place of its Hf atom", "formula": "Hf₃₅TiO₇₂", "bonded_neighbours_Å": {"Ti108": "O105 1.77, O75 1.85, O96 1.91, O104 2.26, O78 2.26"}, "bonds_that_tie_it_to_the_surface_Å": {"Ti108": [1.77, 1.85, 1.91, 2.26, 2.26]}, "bader_charges_e": {"Ti108": 2.29}, "gap_eV": {"r²SCAN+rVV10": 3.48, "HSE06-D3(BJ)": 4.76}, "band_edges_from_the_vacuum_eV": {"r²SCAN+rVV10": {"highest_filled": -6.92, "lowest_empty": -3.44}, "HSE06-D3(BJ)": {"highest_filled": -7.6, "lowest_empty": -2.84}}, "dipole_e_Å": -0.05, "positions_Å": "O75 -0.28 2.74 12.28; O78 -3.01 3.55 12.64; O96 0.07 5.11 13.69; O104 -2.30 5.36 14.30; O105 0.18 2.70 14.70; Ti108 -1.04 3.56 13.76"}, {"state": "HfF₄", "formula": "HfF₄", "bonded_neighbours_Å": {"Hf1": "F5 1.89, F2 1.89, F4 1.89, F3 1.89"}, "bader_charges_e": {"Hf1": 2.78, "F2": -0.69, "F3": -0.69, "F4": -0.69, "F5": -0.69}, "homo_lumo_gap_eV": {"r²SCAN+rVV10": 9.38, "HSE06-D3(BJ)": 10.48}, "positions_Å": "Hf1 7.72 7.95 7.55; F2 6.52 6.53 7.22; F3 7.17 9.48 6.59; F4 7.73 8.34 9.40; F5 9.46 7.45 7.01"}]}, "run_times": ["r²SCAN+rVV10 relaxation in our DFT code, with the learned potential PET-MAD choosing the steps, 2 runs (108 atoms): 39 to 40 s each on 16 vCPUs (AMD EPYC).", "r²SCAN+rVV10 single point in our DFT code, with a search for lower electronic states, 2 runs (108 atoms): 88 to 110 s each on 16 vCPUs (AMD EPYC).", "search for low forms with the learned potential PET-MAD and D3(BJ), 3 runs (108 to 111 atoms): 1,664 to 3,902 s each on 16 vCPUs (AMD EPYC, Intel Xeon).", "search for low forms with the learned potential PET-MAD and D3(BJ), 2 runs (108 to 111 atoms): 1,807 to 2,414 s each on 32 vCPUs (AMD EPYC).", "rev-vdW-DF2 single point in our DFT code, with a search for lower electronic states, 2 runs (108 atoms): 42 to 48 s each on 16 vCPUs (AMD EPYC).", "RPBE single point in our DFT code, with a search for lower electronic states, 2 runs (108 atoms): 43 to 49 s each on 16 vCPUs (AMD EPYC).", "HSE06-D3(BJ) single point in our DFT code, with a search for lower electronic states, 2 runs (108 atoms): 19 to 22 s each on one H200.", "ωB97M-V single point in our DFT code, with a search for lower electronic states, 2 runs (108 atoms): 42 to 45 s each on one H200.", "search for a molecule's low forms with the learned potential OrbMol-v2, 2 runs (5 atoms): 13 to 16 s each on 8 vCPUs (Intel Xeon).", "r²SCAN+rVV10 relaxation of a molecule in our DFT code, with the learned potential OrbMol-v2 choosing the steps, 2 runs (5 atoms): 21 to 35 s each on 16 vCPUs (AMD EPYC).", "r²SCAN+rVV10 single point of a molecule in our DFT code, with a search for lower electronic states, 2 runs (5 atoms): 57 to 60 s each on 8 vCPUs (AMD EPYC).", "rev-vdW-DF2 single point of a molecule in our DFT code, with a search for lower electronic states, 2 runs (5 atoms): 22 to 32 s each on 8 vCPUs (AMD EPYC).", "RPBE single point of a molecule in our DFT code, with a search for lower electronic states, 2 runs (5 atoms): 11 to 19 s each on 8 vCPUs (AMD EPYC).", "HSE06-D3(BJ) single point of a molecule in our DFT code, with a search for lower electronic states, 2 runs (5 atoms): 11 s each on one H200.", "ωB97M-V single point of a molecule in our DFT code, with a search for lower electronic states (5 atoms): 10 s on one H200.", "ωB97M-V single point of a molecule in our DFT code, with a search for lower electronic states (5 atoms): 17 s on one H100."]}